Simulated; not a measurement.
{"formula": "LaCu2InO4", "space_group": "P-3m1", "property": "elastic stiffness", "method": {"name": "r²SCAN, from the stresses under strains of about 1% with the atoms relaxed, at 0 K", "program": "dft", "known_error": "In our tests of r²SCAN on semiconductors and insulators without moments, the bulk modulus was typically 6% from the measured one (167 crystals), and the shear modulus 4%, mostly too high (57)."}, "notes": ["The constants are the independent ones, in Voigt's notation, with x along a and y in the plane of a and b.", "The first three moduli are a polycrystal's, as Hill's means of Reuss's and Voigt's bounds, and they give the sound speeds and the Debye temperature. The hydrostatic bulk modulus is a single crystal's, in the limit of zero pressure. The minimum conductivity is Cahill's estimate of what vibrations alone would carry in the same solid fully disordered, at high temperature, and isn't the crystal's.", "An elastically stable crystal can still have unstable vibrations.", "The remaining notes are on the crystal's structure and ground state.", "r²SCAN binds monovalent Cu in oxides too weakly against divalent Cu and the metal, by about 0.1 eV for each Cu atom in our test against measurement. So it makes Cu₂O unstable against CuO and Cu, though the real one is stable.", "r²SCAN puts Cu's and Ag's filled d levels too high, so such a compound's gap is typically 0.8 to 1.5 eV too narrow, and can close."], "caution": "Some of these results are doubtful; see the notes after them.", "values": {"bulk_modulus_GPa": 115, "shear_modulus_GPa": 23.8, "young_modulus_GPa": 66.7, "poisson_ratio": 0.4, "elastically_stable": true, "elastic_constants_GPa": {"C11": 145, "C12": 80.5, "C13": 93.8, "C33": 252, "C44": 10.9, "C14": -2.6}, "density_g_per_cm3": 5.76, "hydrostatic_bulk_modulus_GPa": 111, "bulk_modulus_bounds_GPa": [111, 120], "shear_modulus_bounds_GPa": [18.5, 29.0], "universal_anisotropy_index": 2.9, "bulk_over_shear_modulus": 4.85, "young_moduli_along_x_y_z_GPa": [89.5, 89.5, 174], "linear_compressibilities_along_x_y_z_per_TPa": [4.04, 4.04, 0.96], "longitudinal_sound_speed_km_per_s": 5.05, "transverse_sound_speed_km_per_s": 2.03, "mean_sound_speed_km_per_s": 2.3, "debye_temperature_K": 272, "minimum_lattice_thermal_conductivity_W_per_m_K": 0.8}, "structure": {"cell": {"a": 3.607, "c": 11.379}, "sites": [["La", "1a", 0, 0, 0], ["Cu", "2d", "1/3", "2/3", 0.2604], ["In", "1b", 0, 0, 0.5], ["O", "2d", "1/3", "2/3", 0.1021], ["O", "2d", "1/3", "2/3", 0.4196]], "relaxed_in": "r²SCAN", "starting_structure": "a calculated one from the Open Quantum Materials Database"}, "ground_state": {"method": "r²SCAN", "program": "dft", "energy_above_hull_meV_per_atom": 131, "magnetic_order": "none"}, "notes_on_the_results": {"notes": ["The crystal is so anisotropic that its polycrystal's shear modulus, and what follows from that, is only a rough guide."]}, "run_times": {"this_property": ["r²SCAN relaxation in a fixed cell for the elastic constants, 5 runs (8 atoms, 576 k-points): from 7 s (1 step) to 21 s (4 steps) on 16 vCPUs (AMD EPYC), summing to 90 s."]}}